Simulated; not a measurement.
{"formula": "SrIn(BF4)F2", "space_group": "P1", "property": "effective masses", "method": {"name": "r²SCAN+rVV10 without spin–orbit coupling or phonons, as the bare bands' conductivity masses, averaged over each edge's carriers at 300 K", "program": "The DFT code and BoltzTraP2 26.3.1", "known_error": "We have no test on bands as narrow as its holes', whose masses depend strongly on the functional, and whose real carriers often hop as small polarons, while in our tests the electrons' masses of 12 semiconductors were 8% off HSE06's."}, "notes": ["A carrier's mass is the harmonic mean over directions.", "The distance to the next band is the least at one k-point, among the states within 0.1 eV of the edge.", "Coordinates of k are in the reciprocal axes of the conventional cell.", "The remaining notes are on the crystal's structure and ground state.", "The gap of a halide in r²SCAN+rVV10 is typically 25 to 35% too narrow, by our tests."], "caution": "The crystal's structure or ground state is in some doubt; see the notes after the results.", "structure": {"cell": {"a": 4.458, "b": 4.981, "c": 7.301, "alpha": 77.49, "beta": 75.35, "gamma": 77.27}, "sites": [["Sr", "1a", 0, 0, 0], ["In", "1a", 0.6088, 0.6736, 0.6306], ["B", "1a", 0.2712, 0.3758, 0.2059], ["F", "1a", 0.1149, 0.6022, 0.296], ["F", "1a", 0.2186, 0.4452, 0.0139], ["F", "1a", 0.154, 0.1328, 0.2919], ["F", "1a", 0.5691, 0.8795, 0.9138], ["F", "1a", 0.5938, 0.3318, 0.1966], ["F", "1a", 0.9627, 0.3489, 0.7319]], "relaxed_in": "r²SCAN+rVV10", "starting_structure": "a calculated one from the Alexandria database"}, "values": {"electron_mass_mₑ": 1.1, "electron_masses_by_direction_mₑ": {"at 2° from a": 0.49, "at 21° from [01−1]": 2.1, "at 11° from [1−1−1]": 3.2}, "electron_mass_within_layers_mₑ": 0.81, "electron_density_of_states_mass_mₑ": 1.4, "effective_density_of_conduction_states_at_300_K_per_cm3": 4.3e+19, "conduction_bottom_at": "zone-boundary point k = (0.5, 0, 0)", "distance_to_the_next_conduction_band_eV": 1.71, "hole_mass_mₑ": 4.1, "hole_masses_by_direction_mₑ": {"along a": 1.6, "at 11° from the normal to the ac plane": 15, "at 19° from c": 41}, "hole_mass_within_layers_mₑ": 2.8, "hole_density_of_states_mass_mₑ": 11, "effective_density_of_valence_states_at_300_K_per_cm3": 8.9e+20, "valence_top_at": "near k = (0.45, −0.28, 0.32)", "distance_to_the_next_valence_band_eV": 2.72}, "ground_state": {"method": "r²SCAN+rVV10", "program": "dft", "energy_above_hull_meV_per_atom": 127, "magnetic_order": "none"}, "notes_on_the_results": {"notes": ["The remaining notes are on the crystal's structure and ground state.", "The crystal's relaxation moved far from the starting structure."]}, "run_times": {"this_property": ["r²SCAN+rVV10 single point with band energies, 5 runs (9 atoms, 75 k-points): from 9 s (bands at 269 k-points) to 13 s (bands at 320 k-points) on 16 vCPUs (AMD EPYC), summing to 57 s.", "r²SCAN+rVV10 single point with band energies (9 atoms, 75 k-points, bands at 1 k-point): 11 s on 4 vCPUs (AMD EPYC).", "BoltzTraP2, band interpolation and Boltzmann transport (9 atoms, 2 bands, 697 irreducible k-points): 14 s on 4 vCPUs (AMD EPYC).", "Together these used 17 vCPU-minutes."]}}